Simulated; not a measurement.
{"formula": "Ca2MgAsP", "space_group": "Cmc2_1", "property": "refractive index and optical absorption", "method": {"name": "r²SCAN by independent particles, moved to HSE06's gap, without excitons, local fields, phonons or spin–orbit coupling", "program": "dft", "known_error": "In our tests on 54 crystals with direct gaps over 1.2 eV, it missed the refractive index measured below the gap by 3% on average, while Abbe numbers were about a quarter too high, and absorption near the edge was often only half the measured."}, "notes": ["The onsets share the error of HSE06's gap. In our tests on 150 semiconductors to which it gave 1 to 4 eV, HSE06 missed the measured gap by 0.3 eV on average, and was up to about 1 eV too narrow in ionic ones.", "Coordinates of k are in the reciprocal axes of the conventional cell.", "The remaining notes are on the crystal's structure and ground state.", "The gap in r²SCAN is typically 20 to 30% too narrow, by our tests."], "caution": "Some of these results are doubtful; see the notes after them.", "structure": {"cell": {"a": 4.219, "b": 15.943, "c": 7.286}, "sites": [["Ca", "4a", 0, 0.0388, 0], ["Ca", "4a", 0, 0.2051, 0.35], ["Mg", "4a", 0, 0.4016, 0.1576], ["As", "4a", 0, 0.4375, 0.7951], ["P", "4a", 0, 0.1755, 0.7465]], "relaxed_in": "r²SCAN", "starting_structure": "a calculated one from the Open Quantum Materials Database"}, "values": {"refractive_index_at_long_wavelengths": 2.71, "electronic_permittivity": 7.36, "refractive_index_at_589_nm": 3.08, "refractive_index_at_589_nm_by_polarisation": {"along a": 3.09, "along b": 3.08, "along c": 3.07}, "birefringence_at_long_wavelengths": 0.018, "birefringence_at_589_nm": 0.025, "abbe_number": null, "onset_of_direct_absorption_at_1_per_μm_eV": 2.26, "onset_above_band_gap_eV": 0.22, "onset_of_direct_absorption_at_10_per_μm_eV": 3.0, "direct_absorption_at_589_nm_per_μm": 0, "efficiency_of_an_ideal_solar_cell_0.5_μm_thick_by_direct_absorption_percent": 14.4}, "ground_state": {"method": "r²SCAN", "program": "dft", "energy_above_hull_meV_per_atom": 0, "magnetic_order": "none"}, "notes_on_the_results": {"notes": ["Every transition is moved up by 0.34 eV, which makes the least direct gap 2.24 eV, as in HSE06. The band gap in HSE06 is 2.04 eV, and without phonons nothing is absorbed between the two.", "The transition across r²SCAN's least direct gap, at the zone-boundary point k = (0, 1, 0), is weak: its Kane energy 2|p|²/m is 0.86 eV, as a mean over polarisations (2.6 along a, 0.00 along b and 0.00 along c). The first transition at that point whose mean Kane energy is 1 eV or more lies 0.81 eV higher.", "Some polarisation reaches 1 per μm at 2.24 eV, and at 2.45 eV all of them do, a spread of 0.21 eV. By axis, it is first reached at 2.24 eV along a, 2.45 eV along b and 2.42 eV along c.", "Up to 9 eV, the mean ε₂, smoothed, has a peak of 14 at 4.3 eV.", "The mean index rises by 0.3695 from 656 to 486 nm, for an Abbe number of 5.6, which doesn't count, since the crystal absorbs at or near those wavelengths.", "Sunlight (AM1.5G) offers 13.8 mA/cm² above the band gap of 2.04 eV, of which a film 500 nm thick on a mirror, with no reflection at its front, absorbs 9.0 by direct transitions. With only the radiative loss of a perfect absorber with that gap, a film's efficiency would be 14.4%.", "Spin–orbit coupling, which is left out, narrows the band gap by 0.05 eV, and may move the onsets by as much."]}, "run_times": {"this_property": ["HSE06 single point with band energies (10 atoms, 48 k-points, bands at 1 k-point): 34 s on 16 vCPUs (AMD EPYC).", "r²SCAN single point with independent-particle optics, 2 runs (10 atoms, 80 k-points): 29 s (1 k-point for the optics, 38 empty bands) and 4.2 min (66 empty bands) on 4 vCPUs (AMD EPYC).", "Together these used 28 vCPU-minutes."]}}